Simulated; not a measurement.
{"formula": "LiAg2RhBr6", "space_group": "R3", "property": "refractive index and optical absorption", "method": {"name": "r²SCAN+rVV10 by independent particles, moved to HSE06's gap, without excitons, local fields, phonons or spin–orbit coupling", "program": "dft", "known_error": "In our tests on 54 crystals with direct gaps over 1.2 eV, it missed the refractive index measured below the gap by 3% on average, while Abbe numbers were about a quarter too high, and absorption near the edge was often only half the measured."}, "notes": ["The onsets share the error of HSE06's gap. In our tests on 13 compounds of Ru, Rh or Os without moments, to which it gave under 2.3 eV, HSE06's gap was always wider than the measured one, by 0.35 eV on average.", "Coordinates of k are in the reciprocal axes of the conventional cell.", "The remaining notes are on the crystal's structure and ground state.", "r²SCAN+rVV10 puts Cu's and Ag's filled d levels too high, so such a compound's gap is typically 1 to 2 eV too narrow, and can close."], "values": {"refractive_index_at_long_wavelengths": 2.28, "electronic_permittivity": 5.21, "refractive_index_at_589_nm": 2.57, "refractive_index_at_589_nm_by_polarisation": {"across c": 2.59, "along c": 2.52}, "birefringence_at_long_wavelengths": 0.024, "birefringence_at_589_nm": 0.067, "abbe_number": null, "onset_of_direct_absorption_at_1_per_μm_eV": 2.33, "onset_above_band_gap_eV": 0.05, "onset_of_direct_absorption_at_10_per_μm_eV": 2.55, "direct_absorption_at_589_nm_per_μm": 0, "efficiency_of_an_ideal_solar_cell_0.5_μm_thick_by_direct_absorption_percent": 15.5}, "structure": {"cell": {"a": 6.75, "c": 19.089}, "sites": [["Li", "3a", 0, 0, 0], ["Ag", "3a", 0, 0, 0.1575], ["Ag", "3a", 0, 0, 0.6634], ["Rh", "3a", 0, 0, 0.3417], ["Br", "9b", 0.0273, 0.3687, 0.0842], ["Br", "9b", 0.044, 0.6885, 0.9304]], "relaxed_in": "r²SCAN+rVV10", "starting_structure": "a calculated one from the Alexandria database"}, "ground_state": {"method": "r²SCAN+rVV10", "program": "dft", "energy_above_hull_meV_per_atom": 39, "magnetic_order": "none"}, "notes_on_the_results": {"notes": ["Every transition is moved up by 0.95 eV, which makes the least direct gap 2.33 eV, as in HSE06. The band gap in HSE06 is 2.28 eV, and without phonons nothing is absorbed between the two.", "The transition across r²SCAN+rVV10's least direct gap, at the zone-boundary point k = (0, 0.5, 1), is weak: its Kane energy 2|p|²/m is 0.07 eV, as a mean over polarisations (0.09 across c and 0.02 along c). No transition at that point up to 3.0 eV higher has a mean Kane energy of 1 eV.", "The polarisations' onsets lie close together: their spread, from where one reaches 1 per μm to where all do, is 0.07 eV.", "Up to 9 eV, the mean ε₂, smoothed by 0.1 eV, has 5 peaks, of which the lowest in energy and the most prominent are 4.0 at 2.7 eV, 3.5 at 3.2 eV, 4.5 at 4.1 eV and 4.0 at 6.3 eV.", "The mean index rises by 0.4986 from 656 to 486 nm, for an Abbe number of 3.2, which doesn't count, since the crystal absorbs at or near those wavelengths.", "Sunlight (AM1.5G) offers 9.3 mA/cm² above the band gap of 2.28 eV, of which a film 500 nm thick on a mirror, with no reflection at its front, absorbs 8.5. With only the radiative loss of a perfect absorber with that gap, a film's efficiency would be 15.5%."]}, "run_times": {"this_property": ["HSE06 single point with band energies (10 atoms, 4×4×4 k-mesh, bands at 1 k-point): 26 s on 16 vCPUs (Intel Xeon).", "r²SCAN+rVV10 single point with independent-particle optics (10 atoms, 4×4×4 k-mesh, 102 bands, k·p interpolation between the k-points): 57 s on 4 vCPUs (Intel Xeon).", "r²SCAN+rVV10 single point with independent-particle optics (10 atoms, 4×4×4 k-mesh, 1 k-point for the optics, 21 empty bands): 70 s on 4 vCPUs (Intel Xeon).", "Together these used 15 vCPU-minutes."]}}